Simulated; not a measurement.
{"material": "amorphous Si₀.₈Ba₀.₂O₁.₈ on 4H-SiC", "family": "amorphous insulators on GaN and silicon carbide", "design": {"channel": "4H-SiC", "host": "Si", "guest": "Ba", "share": 0.2, "nitrogen": 0}, "what": "one periodic stack of amorphous Si₀.₈Ba₀.₂O₁.₈ and 4H-SiC(0001), with two interfaces", "formula": "Ba7C120H24O75Si148", "method": "Quenched from the melt with the learned potential PET-MAD, and partly relaxed in r²SCAN with the channel's inner planes held. The barriers use this stack's line-up, HSE06 edges for the channel, and dielectric-dependent PBE0 edges for the vibrating glass. The channel is two mirrored halves, whose backs are capped with hydrogen and face each other across a gap.", "check_against_measurements": {"summary": "Barriers for holes were compared with 18 photoemission values from three groups, mostly of simple oxides on GaN. A change of insulator within one group's values was 0.63 eV off, against 1.03 eV for predicting no change, but among the metal oxides alone it was hardly better than predicting no change. Barriers for electrons failed the same check (1.6 eV off, no better than no change), and oxynitrides, the interface's own dipole and the other properties are unchecked.", "properties": {"barrier for holes": {"bar": "missed, with an error in a change of 0.63 eV, where 0.5 was allowed and predicting no change gives 1.03", "least_change_taken_as_resolved": "0.65 eV"}}, "failed": {"barrier for electrons": "an error in a change of 1.63 eV, against a bar of 0.50 and 1.60 for predicting no change"}}, "known_limit": "Against 12 measured cases on GaN and SiC, ten of this method's conduction edges were within about 0.8 eV, as often high as low. MgO's was about 3 eV too low, and that of an oxide of Al and Ti 1.5 eV too high. So a change in the barrier for electrons between insulators was no better than predicting none.", "caveats": ["By our own rule, a cell is partly crystallised if its cations' strongest Bragg peak is over half a perfect crystal's. Glassy ones have 0.15 to 0.4 of it, and some lie between.", "The hybrid's gaps of these glasses can miss those of real films by about 2 eV either way. Silica's is 9.9 eV against a measured 8.9 (Afanas'ev and Stesmans, 2000), and MgO's barriers on GaN are 2.3 eV for holes and 0.1 for electrons, against a measured 1.2 and 2.8 (Supardan and colleagues, 2019)."], "against_photoemission": "This very pair wasn't compared. In the check's SiO₂ on 4H-SiC, the insulator's conduction edge over the channel's valence edge is 0.13 eV above one group's measured value, and the barrier for holes is 0.88 eV above one group's measured value. This design may miss by another amount.", "quench_ps": 13.8, "partly_crystallised": false, "strongest_bragg_peak_of_the_cations": 0.211, "barriers_ev": {"electrons": 1.626, "holes": 3.089}, "r2scan_gap_at_one_k_point_ev": 2.009, "largest_force_left_ev_angstrom": 0.12, "structure_from_learned_potential": {"lattice_angstrom": [[9.228, 5.328, 0.0], [-9.228, 5.328, 0.0], [0.0, 0.0, 46.888]], "sites_fractional": [["Si", 0.9964, 0.4922, 0.5872], ["Si", 0.1646, 0.8332, 0.5836], ["Si", 0.0003, 0.9995, 0.5834], ["Si", 0.1726, 0.3374, 0.583], ["Si", 0.3347, 0.6666, 0.583], ["Si", 0.3339, 0.1668, 0.5832], ["Si", 0.5014, 0.5018, 0.5822], ["Si", 0.6668, 0.8344, 0.5868], ["Si", 0.501, 0.0014, 0.584], ["Si", 0.6648, 0.3323, 0.583], ["Si", 0.8359, 0.6706, 0.5843], ["Si", 0.8359, 0.1668, 0.5851], ["C", 0.1632, 0.6632, 0.5727], ["C", 0.3333, 0.9994, 0.5707], ["C", 0.1678, 0.1675, 0.5713], ["C", 0.3352, 0.5021, 0.5688], ["C", 0.5004, 0.8353, 0.5714], ["C", 0.4995, 0.3331, 0.5699], ["C", 0.6692, 0.6689, 0.5713], ["C", 0.8338, 0.0005, 0.5716], ["C", 0.6687, 0.1666, 0.5708], ["C", 0.8342, 0.5002, 0.5726], ["C", 0.0004, 0.834, 0.5694], ["C", 0.0021, 0.333, 0.5713], ["Si", 0.1653, 0.6653, 0.5313], ["Si", 0.3332, 0.9997, 0.5305], ["Si", 0.1668, 0.1668, 0.5306], ["Si", 0.3335, 0.5005, 0.5297], ["Si", 0.5004, 0.8339, 0.531], ["Si", 0.4998, 0.3332, 0.5301], ["Si", 0.6675, 0.6677, 0.531], ["Si", 0.833, 0.9998, 0.5312], ["Si", 0.6671, 0.1663, 0.5307], ["Si", 0.8339, 0.5002, 0.5313], ["Si", 0.9997, 0.8333, 0.5301], ["Si", 0.0002, 0.3335, 0.531], ["C", 0.1667, 0.5, 0.5174], ["C", 0.3333, 0.8333, 0.5174], ["C", 0.1667, 1.0, 0.5174], ["C", 0.3333, 0.3333, 0.5174], ["C", 0.5, 0.6667, 0.5174], ["C", 0.5, 0.1667, 0.5174], ["C", 0.6667, 0.5, 0.5174], ["C", 0.8333, 0.8333, 0.5174], ["C", 0.6667, 1.0, 0.5174], ["C", 0.8333, 0.3333, 0.5174], ["C", 0.0, 0.6667, 0.5174], ["C", 0.0, 0.1667, 0.5174], ["Si", 0.1667, 0.5, 0.4771], ["Si", 0.3333, 0.8333, 0.4771], ["Si", 0.1667, 1.0, 0.4771], ["Si", 0.3333, 0.3333, 0.4771], ["Si", 0.5, 0.6667, 0.4771], ["Si", 0.5, 0.1667, 0.4771], ["Si", 0.6667, 0.5, 0.4771], ["Si", 0.8333, 0.8333, 0.4771], ["Si", 0.6667, 1.0, 0.4771], ["Si", 0.8333, 0.3333, 0.4771], ["Si", 0.0, 0.6667, 0.4771], ["Si", 0.0, 0.1667, 0.4771], ["C", 0.1667, 0.6667, 0.4636], ["C", 0.3333, 0.0, 0.4636], ["C", 0.1667, 0.1667, 0.4636], ["C", 0.3333, 0.5, 0.4636], ["C", 0.5, 0.8333, 0.4636], ["C", 0.5, 0.3333, 0.4636], ["C", 0.6667, 0.6667, 0.4636], ["C", 0.8333, 0.0, 0.4636], ["C", 0.6667, 0.1667, 0.4636], ["C", 0.8333, 0.5, 0.4636], ["C", 0.0, 0.8333, 0.4636], ["C", 0.0, 0.3333, 0.4636], ["Si", 0.1667, 0.6667, 0.4233], ["Si", 0.3333, 0.0, 0.4233], ["Si", 0.1667, 0.1667, 0.4233], ["Si", 0.3333, 0.5, 0.4233], ["Si", 0.5, 0.8333, 0.4233], ["Si", 0.5, 0.3333, 0.4233], ["Si", 0.6667, 0.6667, 0.4233], ["Si", 0.8333, 0.0, 0.4233], ["Si", 0.6667, 0.1667, 0.4233], ["Si", 0.8333, 0.5, 0.4233], ["Si", 0.0, 0.8333, 0.4233], ["Si", 0.0, 0.3333, 0.4233], ["C", 1.0, 0.5, 0.4101], ["C", 0.1667, 0.8333, 0.4101], ["C", 0.0, 0.0, 0.4101], ["C", 0.1667, 0.3333, 0.4101], ["C", 0.3333, 0.6667, 0.4101], ["C", 0.3333, 0.1667, 0.4101], ["C", 0.5, 0.5, 0.4101], ["C", 0.6667, 0.8333, 0.4101], ["C", 0.5, 1.0, 0.4101], ["C", 0.6667, 0.3333, 0.4101], ["C", 0.8333, 0.6667, 0.4101], ["C", 0.8333, 0.1667, 0.4101], ["Si", 1.0, 0.5, 0.3697], ["Si", 0.1667, 0.8333, 0.3697], ["Si", 0.0, 0.0, 0.3697], ["Si", 0.1667, 0.3333, 0.3697], ["Si", 0.3333, 0.6667, 0.3697], ["Si", 0.3333, 0.1667, 0.3697], ["Si", 0.5, 0.5, 0.3697], ["Si", 0.6667, 0.8333, 0.3697], ["Si", 0.5, 1.0, 0.3697], ["Si", 0.6667, 0.3333, 0.3697], ["Si", 0.8333, 0.6667, 0.3697], ["Si", 0.8333, 0.1667, 0.3697], ["C", 0.1667, 0.6667, 0.3562], ["C", 0.3333, 0.0, 0.3562], ["C", 0.1667, 0.1667, 0.3562], ["C", 0.3333, 0.5, 0.3562], ["C", 0.5, 0.8333, 0.3562], ["C", 0.5, 0.3333, 0.3562], ["C", 0.6667, 0.6667, 0.3562], ["C", 0.8333, 0.0, 0.3562], ["C", 0.6667, 0.1667, 0.3562], ["C", 0.8333, 0.5, 0.3562], ["C", 0.0, 0.8333, 0.3562], ["C", 0.0, 0.3333, 0.3562], ["H", 0.1667, 0.6667, 0.3334], ["H", 0.3333, 0.0, 0.3334], ["H", 0.1667, 0.1667, 0.3334], ["H", 0.3333, 0.5, 0.3334], ["H", 0.5, 0.8333, 0.3334], ["H", 0.5, 0.3333, 0.3334], ["H", 0.6667, 0.6667, 0.3334], ["H", 0.8333, 0.0, 0.3334], ["H", 0.6667, 0.1667, 0.3334], ["H", 0.8333, 0.5, 0.3334], ["H", 0.0, 0.8333, 0.3334], ["H", 0.0, 0.3333, 0.3334], ["Si", 0.0038, 0.5039, 0.9998], ["Si", 0.1655, 0.8318, 0.002], ["Si", 0.0025, 0.0142, 0.0005], ["Si", 0.1696, 0.3426, 0.0008], ["Si", 0.3349, 0.6703, 0.0009], ["Si", 0.3307, 0.1709, 0.9993], ["Si", 0.5008, 0.5038, 0.9982], ["Si", 0.6681, 0.8408, 0.9964], ["Si", 0.5019, 0.0078, 0.999], ["Si", 0.6657, 0.34, 0.0003], ["Si", 0.8372, 0.6802, 0.9996], ["Si", 0.8294, 0.1724, 0.9988], ["C", 0.1674, 0.6677, 0.0148], ["C", 0.3333, 0.0031, 0.0123], ["C", 0.1694, 0.1756, 0.0139], ["C", 0.3361, 0.5055, 0.0141], ["C", 0.501, 0.8399, 0.0119], ["C", 0.4985, 0.3354, 0.013], ["C", 0.6683, 0.6735, 0.0122], ["C", 0.8325, 0.0069, 0.0123], ["C", 0.6662, 0.1722, 0.0137], ["C", 0.8363, 0.5083, 0.0116], ["C", 0.0032, 0.8437, 0.0136], ["C", 0.9977, 0.3351, 0.0132], ["Si", 0.1667, 0.6662, 0.0543], ["Si", 0.3339, 0.0008, 0.0534], ["Si", 0.1675, 0.1685, 0.0539], ["Si", 0.3342, 0.501, 0.0538], ["Si", 0.5006, 0.8345, 0.053], ["Si", 0.4994, 0.3336, 0.0533], ["Si", 0.6668, 0.6681, 0.0528], ["Si", 0.8327, 0.001, 0.0531], ["Si", 0.6665, 0.1672, 0.0537], ["Si", 0.8338, 0.5016, 0.0531], ["Si", 0.0001, 0.8352, 0.0539], ["Si", 0.9992, 0.3331, 0.0536], ["C", 0.1667, 0.5, 0.067], ["C", 0.3333, 0.8333, 0.067], ["C", 0.1667, 1.0, 0.067], ["C", 0.3333, 0.3333, 0.067], ["C", 0.5, 0.6667, 0.067], ["C", 0.5, 0.1667, 0.067], ["C", 0.6667, 0.5, 0.067], ["C", 0.8333, 0.8333, 0.067], ["C", 0.6667, 1.0, 0.067], ["C", 0.8333, 0.3333, 0.067], ["C", 0.0, 0.6667, 0.067], ["C", 0.0, 0.1667, 0.067], ["Si", 0.1667, 0.5, 0.1074], ["Si", 0.3333, 0.8333, 0.1074], ["Si", 0.1667, 1.0, 0.1074], ["Si", 0.3333, 0.3333, 0.1074], ["Si", 0.5, 0.6667, 0.1074], ["Si", 0.5, 0.1667, 0.1074], ["Si", 0.6667, 0.5, 0.1074], ["Si", 0.8333, 0.8333, 0.1074], ["Si", 0.6667, 1.0, 0.1074], ["Si", 0.8333, 0.3333, 0.1074], ["Si", 0.0, 0.6667, 0.1074], ["Si", 0.0, 0.1667, 0.1074], ["C", 0.1667, 0.6667, 0.1208], ["C", 0.3333, 0.0, 0.1208], ["C", 0.1667, 0.1667, 0.1208], ["C", 0.3333, 0.5, 0.1208], ["C", 0.5, 0.8333, 0.1208], ["C", 0.5, 0.3333, 0.1208], ["C", 0.6667, 0.6667, 0.1208], ["C", 0.8333, 0.0, 0.1208], ["C", 0.6667, 0.1667, 0.1208], ["C", 0.8333, 0.5, 0.1208], ["C", 0.0, 0.8333, 0.1208], ["C", 0.0, 0.3333, 0.1208], ["Si", 0.1667, 0.6667, 0.1611], ["Si", 0.3333, 0.0, 0.1611], ["Si", 0.1667, 0.1667, 0.1611], ["Si", 0.3333, 0.5, 0.1611], ["Si", 0.5, 0.8333, 0.1611], ["Si", 0.5, 0.3333, 0.1611], ["Si", 0.6667, 0.6667, 0.1611], ["Si", 0.8333, 0.0, 0.1611], ["Si", 0.6667, 0.1667, 0.1611], ["Si", 0.8333, 0.5, 0.1611], ["Si", 0.0, 0.8333, 0.1611], ["Si", 0.0, 0.3333, 0.1611], ["C", 1.0, 0.5, 0.1744], ["C", 0.1667, 0.8333, 0.1744], ["C", 0.0, 0.0, 0.1744], ["C", 0.1667, 0.3333, 0.1744], ["C", 0.3333, 0.6667, 0.1744], ["C", 0.3333, 0.1667, 0.1744], ["C", 0.5, 0.5, 0.1744], ["C", 0.6667, 0.8333, 0.1744], ["C", 0.5, 1.0, 0.1744], ["C", 0.6667, 0.3333, 0.1744], ["C", 0.8333, 0.6667, 0.1744], ["C", 0.8333, 0.1667, 0.1744], ["Si", 1.0, 0.5, 0.2148], ["Si", 0.1667, 0.8333, 0.2148], ["Si", 0.0, 0.0, 0.2148], ["Si", 0.1667, 0.3333, 0.2148], ["Si", 0.3333, 0.6667, 0.2148], ["Si", 0.3333, 0.1667, 0.2148], ["Si", 0.5, 0.5, 0.2148], ["Si", 0.6667, 0.8333, 0.2148], ["Si", 0.5, 1.0, 0.2148], ["Si", 0.6667, 0.3333, 0.2148], ["Si", 0.8333, 0.6667, 0.2148], ["Si", 0.8333, 0.1667, 0.2148], ["C", 0.1667, 0.6667, 0.2282], ["C", 0.3333, 0.0, 0.2282], ["C", 0.1667, 0.1667, 0.2282], ["C", 0.3333, 0.5, 0.2282], ["C", 0.5, 0.8333, 0.2282], ["C", 0.5, 0.3333, 0.2282], ["C", 0.6667, 0.6667, 0.2282], ["C", 0.8333, 0.0, 0.2282], ["C", 0.6667, 0.1667, 0.2282], ["C", 0.8333, 0.5, 0.2282], ["C", 0.0, 0.8333, 0.2282], ["C", 0.0, 0.3333, 0.2282], ["H", 0.1667, 0.6667, 0.2511], ["H", 0.3333, 0.0, 0.2511], ["H", 0.1667, 0.1667, 0.2511], ["H", 0.3333, 0.5, 0.2511], ["H", 0.5, 0.8333, 0.2511], ["H", 0.5, 0.3333, 0.2511], ["H", 0.6667, 0.6667, 0.2511], ["H", 0.8333, 0.0, 0.2511], ["H", 0.6667, 0.1667, 0.2511], ["H", 0.8333, 0.5, 0.2511], ["H", 0.0, 0.8333, 0.2511], ["H", 0.0, 0.3333, 0.2511], ["Si", 0.2084, 0.0661, 0.7988], ["Si", 0.6489, 0.5036, 0.8619], ["O", 0.8425, 0.7281, 0.7058], ["O", 0.6555, 0.2008, 0.9165], ["O", 0.6708, 0.855, 0.9627], ["O", 0.7518, 0.4973, 0.7386], ["O", 0.7808, 0.1948, 0.8156], ["O", 0.3383, 0.6475, 0.6178], ["O", 0.0178, 0.0473, 0.9659], ["O", 0.2914, 0.979, 0.788], ["O", 0.7866, 0.8046, 0.7889], ["Si", 0.6401, 0.2147, 0.8808], ["O", 0.7865, 0.2377, 0.8675], ["Si", 0.893, 0.9839, 0.7918], ["O", 0.2015, 0.5309, 0.9185], ["O", 0.9812, 0.0276, 0.7019], ["Si", 0.8052, 0.6851, 0.8087], ["O", 0.6118, 0.354, 0.7842], ["O", 0.9895, 0.201, 0.8626], ["O", 0.0183, 0.8608, 0.6648], ["O", 0.4973, 0.4963, 0.9647], ["O", 0.1851, 0.7842, 0.8278], ["Si", 0.4556, 0.3129, 0.771], ["O", 0.1823, 0.0295, 0.8326], ["O", 0.6095, 0.0943, 0.766], ["O", 0.4274, 0.7787, 0.8744], ["O", 0.7836, 0.2856, 0.6651], ["Ba", 0.5753, 0.6589, 0.9243], ["O", 0.8475, 0.0844, 0.7699], ["O", 0.3219, 0.7576, 0.7812], ["Ba", 0.5214, 0.8134, 0.6639], ["O", 0.5176, 0.0372, 0.9632], ["O", 0.8422, 0.3424, 0.7673], ["O", 0.1623, 0.1994, 0.9187], ["O", 0.1128, 0.9422, 0.9314], ["O", 0.2022, 0.3583, 0.6179], ["O", 0.5639, 0.5712, 0.712], ["O", 0.4292, 0.6785, 0.7382], ["O", 0.8454, 0.8172, 0.9031], ["Si", 0.3459, 0.5072, 0.6307], ["Ba", 0.2398, 0.3861, 0.8777], ["O", 0.8618, 0.6966, 0.6191], ["O", 0.8907, 0.0405, 0.8222], ["Si", 0.7696, 0.1762, 0.7822], ["O", 0.1467, 0.8365, 0.6184], ["Ba", 0.3047, 0.8269, 0.9143], ["O", 0.688, 0.4461, 0.6869], ["O", 0.661, 0.8381, 0.6203], ["O", 0.3629, 0.5188, 0.6637], ["O", 0.6737, 0.5649, 0.8279], ["Si", 0.772, 0.4505, 0.7703], ["Si", 0.242, 0.841, 0.7077], ["O", 0.8448, 0.1793, 0.6199], ["Si", 0.0058, 0.8411, 0.6313], ["Si", 0.9226, 0.732, 0.8926], ["O", 0.3233, 0.2351, 0.7931], ["Si", 0.4179, 0.5183, 0.7317], ["O", 0.1482, 0.8002, 0.9674], ["O", 0.1697, 0.3632, 0.966], ["O", 0.9779, 0.4589, 0.6221], ["O", 0.0583, 0.0228, 0.7819], ["Si", 0.5207, 0.1082, 0.7397], ["O", 0.4001, 0.9298, 0.7326], ["O", 0.4696, 0.9252, 0.8237], ["Ba", 0.9879, 0.264, 0.7199], ["O", 0.9871, 0.6788, 0.9195], ["Si", 0.6541, 0.2823, 0.6828], ["O", 0.6944, 0.9785, 0.8568], ["Si", 0.3213, 0.8645, 0.8063], ["O", 0.6012, 0.3322, 0.868], ["O", 0.2659, 0.3982, 0.7197], ["O", 0.3058, 0.1573, 0.9644], ["O", 0.0799, 0.83, 0.8754], ["O", 0.8035, 0.1804, 0.963], ["Si", 0.1618, 0.1043, 0.9444], ["O", 0.3513, 0.1666, 0.6188], ["O", 0.4834, 0.4989, 0.6167], ["O", 0.4367, 0.198, 0.7448], ["O", 0.6392, 0.3115, 0.6177], ["O", 0.0287, 0.5038, 0.9649], ["Si", 0.175, 0.5068, 0.9516], ["O", 0.6636, 0.3278, 0.9651], ["Si", 0.8384, 0.1364, 0.845], ["Si", 0.0976, 0.8585, 0.8419], ["O", 0.526, 0.5247, 0.8756], ["O", 0.131, 0.8979, 0.714], ["O", 0.4981, 0.0243, 0.6195], ["O", 0.3116, 0.8557, 0.6781], ["O", 0.6266, 0.1835, 0.712], ["Si", 0.4974, 0.1699, 0.6308], ["O", 0.3162, 0.655, 0.9657], ["O", 0.8659, 0.7137, 0.9646], ["O", 0.5018, 0.0524, 0.8736], ["O", 0.1946, 0.6952, 0.7277], ["O", 0.0291, 0.3067, 0.6651], ["Si", 0.3379, 0.7534, 0.7477], ["O", 0.8611, 0.5973, 0.7881], ["O", 0.4585, 0.4574, 0.7602], ["O", 0.5012, 0.1916, 0.665], ["Ba", 0.8788, 0.0715, 0.9114], ["Si", 0.7128, 0.5653, 0.7115], ["Si", 0.5226, 0.9238, 0.8572], ["O", 0.0114, 0.9874, 0.6182], ["Si", 0.9856, 0.8826, 0.6979], ["O", 0.9397, 0.7884, 0.8285], ["Si", 0.0169, 0.7833, 0.9468], ["Si", 0.9188, 0.3129, 0.6433], ["O", 0.8143, 0.5894, 0.8747], ["Si", 0.6599, 0.1879, 0.9509], ["Ba", 0.2243, 0.2324, 0.6711]]}, "structure_after_r2scan": {"lattice_angstrom": [[9.228, 5.328, 0.0], [-9.228, 5.328, 0.0], [0.0, 0.0, 46.888]], "sites_fractional": [["Si", 0.9945, 0.4883, 0.5877], ["Si", 0.1644, 0.8307, 0.584], ["Si", 0.9998, 0.9969, 0.5839], ["Si", 0.1711, 0.3347, 0.5831], ["Si", 0.3341, 0.6641, 0.5836], ["Si", 0.3334, 0.1647, 0.5834], ["Si", 0.5006, 0.4994, 0.5825], ["Si", 0.6667, 0.8321, 0.5867], ["Si", 0.5003, 0.999, 0.584], ["Si", 0.6638, 0.3298, 0.5835], ["Si", 0.8348, 0.6676, 0.5845], ["Si", 0.8357, 0.1638, 0.5848], ["C", 0.1628, 0.6608, 0.5733], ["C", 0.3325, 0.9972, 0.5709], ["C", 0.1669, 0.1651, 0.5716], ["C", 0.3345, 0.5, 0.5691], ["C", 0.4995, 0.8328, 0.5717], ["C", 0.4991, 0.3315, 0.5702], ["C", 0.6683, 0.6663, 0.5714], ["C", 0.8338, 0.998, 0.5717], ["C", 0.6686, 0.1648, 0.5711], ["C", 0.8332, 0.4976, 0.573], ["C", 0.0001, 0.8319, 0.5698], ["C", 0.0014, 0.331, 0.5714], ["Si", 0.1651, 0.6647, 0.5315], ["Si", 0.333, 0.9992, 0.5306], ["Si", 0.1666, 0.1662, 0.5307], ["Si", 0.3334, 0.5002, 0.5299], ["Si", 0.5001, 0.8334, 0.5311], ["Si", 0.4998, 0.333, 0.5303], ["Si", 0.6673, 0.6671, 0.5311], ["Si", 0.8332, 0.9993, 0.5312], ["Si", 0.6672, 0.166, 0.5308], ["Si", 0.8336, 0.4996, 0.5314], ["Si", 0.9996, 0.8331, 0.5303], ["Si", 0.0003, 0.3333, 0.531], ["C", 0.1667, 0.5, 0.5174], ["C", 0.3333, 0.8333, 0.5174], ["C", 0.1667, 1.0, 0.5174], ["C", 0.3333, 0.3333, 0.5174], ["C", 0.5, 0.6667, 0.5174], ["C", 0.5, 0.1667, 0.5174], ["C", 0.6667, 0.5, 0.5174], ["C", 0.8333, 0.8333, 0.5174], ["C", 0.6667, 1.0, 0.5174], ["C", 0.8333, 0.3333, 0.5174], ["C", 0.0, 0.6667, 0.5174], ["C", 0.0, 0.1667, 0.5174], ["Si", 0.1667, 0.5, 0.4771], ["Si", 0.3333, 0.8333, 0.4771], ["Si", 0.1667, 1.0, 0.4771], ["Si", 0.3333, 0.3333, 0.4771], ["Si", 0.5, 0.6667, 0.4771], ["Si", 0.5, 0.1667, 0.4771], ["Si", 0.6667, 0.5, 0.4771], ["Si", 0.8333, 0.8333, 0.4771], ["Si", 0.6667, 1.0, 0.4771], ["Si", 0.8333, 0.3333, 0.4771], ["Si", 0.0, 0.6667, 0.4771], ["Si", 0.0, 0.1667, 0.4771], ["C", 0.1667, 0.6667, 0.4636], ["C", 0.3333, 0.0, 0.4636], ["C", 0.1667, 0.1667, 0.4636], ["C", 0.3333, 0.5, 0.4636], ["C", 0.5, 0.8333, 0.4636], ["C", 0.5, 0.3333, 0.4636], ["C", 0.6667, 0.6667, 0.4636], ["C", 0.8333, 0.0, 0.4636], ["C", 0.6667, 0.1667, 0.4636], ["C", 0.8333, 0.5, 0.4636], ["C", 0.0, 0.8333, 0.4636], ["C", 0.0, 0.3333, 0.4636], ["Si", 0.1667, 0.6667, 0.4233], ["Si", 0.3333, 0.0, 0.4233], ["Si", 0.1667, 0.1667, 0.4233], ["Si", 0.3333, 0.5, 0.4233], ["Si", 0.5, 0.8333, 0.4233], ["Si", 0.5, 0.3333, 0.4233], ["Si", 0.6667, 0.6667, 0.4233], ["Si", 0.8333, 0.0, 0.4233], ["Si", 0.6667, 0.1667, 0.4233], ["Si", 0.8333, 0.5, 0.4233], ["Si", 0.0, 0.8333, 0.4233], ["Si", 0.0, 0.3333, 0.4233], ["C", 1.0, 0.5, 0.4101], ["C", 0.1667, 0.8333, 0.4101], ["C", 0.0, 0.0, 0.4101], ["C", 0.1667, 0.3333, 0.4101], ["C", 0.3333, 0.6667, 0.4101], ["C", 0.3333, 0.1667, 0.4101], ["C", 0.5, 0.5, 0.4101], ["C", 0.6667, 0.8333, 0.4101], ["C", 0.5, 1.0, 0.4101], ["C", 0.6667, 0.3333, 0.4101], ["C", 0.8333, 0.6667, 0.4101], ["C", 0.8333, 0.1667, 0.4101], ["Si", 1.0, 0.5, 0.3697], ["Si", 0.1667, 0.8333, 0.3697], ["Si", 0.0, 0.0, 0.3697], ["Si", 0.1667, 0.3333, 0.3697], ["Si", 0.3333, 0.6667, 0.3697], ["Si", 0.3333, 0.1667, 0.3697], ["Si", 0.5, 0.5, 0.3697], ["Si", 0.6667, 0.8333, 0.3697], ["Si", 0.5, 1.0, 0.3697], ["Si", 0.6667, 0.3333, 0.3697], ["Si", 0.8333, 0.6667, 0.3697], ["Si", 0.8333, 0.1667, 0.3697], ["C", 0.1667, 0.6667, 0.3562], ["C", 0.3333, 0.0, 0.3562], ["C", 0.1667, 0.1667, 0.3562], ["C", 0.3333, 0.5, 0.3562], ["C", 0.5, 0.8333, 0.3562], ["C", 0.5, 0.3333, 0.3562], ["C", 0.6667, 0.6667, 0.3562], ["C", 0.8333, 0.0, 0.3562], ["C", 0.6667, 0.1667, 0.3562], ["C", 0.8333, 0.5, 0.3562], ["C", 0.0, 0.8333, 0.3562], ["C", 0.0, 0.3333, 0.3562], ["H", 0.1667, 0.6667, 0.3334], ["H", 0.3333, 0.0, 0.3334], ["H", 0.1667, 0.1667, 0.3334], ["H", 0.3333, 0.5, 0.3334], ["H", 0.5, 0.8333, 0.3334], ["H", 0.5, 0.3333, 0.3334], ["H", 0.6667, 0.6667, 0.3334], ["H", 0.8333, 0.0, 0.3334], ["H", 0.6667, 0.1667, 0.3334], ["H", 0.8333, 0.5, 0.3334], ["H", 0.0, 0.8333, 0.3334], ["H", 0.0, 0.3333, 0.3334], ["Si", 0.0022, 0.501, 0.0004], ["Si", 0.1639, 0.8296, 0.0025], ["Si", 0.0014, 0.0102, 0.001], ["Si", 0.168, 0.3393, 0.0013], ["Si", 0.333, 0.6673, 0.001], ["Si", 0.3295, 0.1675, 0.9996], ["Si", 0.4994, 0.501, 0.9985], ["Si", 0.6669, 0.837, 0.9965], ["Si", 0.5001, 0.004, 0.9997], ["Si", 0.6645, 0.3364, 0.0003], ["Si", 0.8352, 0.6767, 0.0002], ["Si", 0.8288, 0.169, 0.9994], ["C", 0.1664, 0.666, 0.015], ["C", 0.3321, 0.0006, 0.0126], ["C", 0.1685, 0.1728, 0.0141], ["C", 0.3349, 0.5032, 0.0142], ["C", 0.4999, 0.8366, 0.0119], ["C", 0.4978, 0.3329, 0.0129], ["C", 0.6667, 0.6705, 0.0124], ["C", 0.8315, 0.0036, 0.0124], ["C", 0.6652, 0.1695, 0.0139], ["C", 0.8346, 0.5052, 0.0117], ["C", 0.0018, 0.8408, 0.0141], ["C", 0.9965, 0.3325, 0.0136], ["Si", 0.1666, 0.6659, 0.0544], ["Si", 0.3335, 0.0002, 0.0535], ["Si", 0.1674, 0.1682, 0.0539], ["Si", 0.334, 0.5006, 0.0538], ["Si", 0.5002, 0.8337, 0.0529], ["Si", 0.4992, 0.3329, 0.0532], ["Si", 0.6665, 0.6676, 0.0528], ["Si", 0.8326, 0.0003, 0.0531], ["Si", 0.6663, 0.1667, 0.0538], ["Si", 0.8334, 0.5008, 0.0531], ["Si", 0.9999, 0.8348, 0.054], ["Si", 0.9988, 0.3325, 0.0537], ["C", 0.1667, 0.5, 0.067], ["C", 0.3333, 0.8333, 0.067], ["C", 0.1667, 1.0, 0.067], ["C", 0.3333, 0.3333, 0.067], ["C", 0.5, 0.6667, 0.067], ["C", 0.5, 0.1667, 0.067], ["C", 0.6667, 0.5, 0.067], ["C", 0.8333, 0.8333, 0.067], ["C", 0.6667, 1.0, 0.067], ["C", 0.8333, 0.3333, 0.067], ["C", 0.0, 0.6667, 0.067], ["C", 0.0, 0.1667, 0.067], ["Si", 0.1667, 0.5, 0.1074], ["Si", 0.3333, 0.8333, 0.1074], ["Si", 0.1667, 1.0, 0.1074], ["Si", 0.3333, 0.3333, 0.1074], ["Si", 0.5, 0.6667, 0.1074], ["Si", 0.5, 0.1667, 0.1074], ["Si", 0.6667, 0.5, 0.1074], ["Si", 0.8333, 0.8333, 0.1074], ["Si", 0.6667, 1.0, 0.1074], ["Si", 0.8333, 0.3333, 0.1074], ["Si", 0.0, 0.6667, 0.1074], ["Si", 0.0, 0.1667, 0.1074], ["C", 0.1667, 0.6667, 0.1208], ["C", 0.3333, 0.0, 0.1208], ["C", 0.1667, 0.1667, 0.1208], ["C", 0.3333, 0.5, 0.1208], ["C", 0.5, 0.8333, 0.1208], ["C", 0.5, 0.3333, 0.1208], ["C", 0.6667, 0.6667, 0.1208], ["C", 0.8333, 0.0, 0.1208], ["C", 0.6667, 0.1667, 0.1208], ["C", 0.8333, 0.5, 0.1208], ["C", 0.0, 0.8333, 0.1208], ["C", 0.0, 0.3333, 0.1208], ["Si", 0.1667, 0.6667, 0.1611], ["Si", 0.3333, 0.0, 0.1611], ["Si", 0.1667, 0.1667, 0.1611], ["Si", 0.3333, 0.5, 0.1611], ["Si", 0.5, 0.8333, 0.1611], ["Si", 0.5, 0.3333, 0.1611], ["Si", 0.6667, 0.6667, 0.1611], ["Si", 0.8333, 0.0, 0.1611], ["Si", 0.6667, 0.1667, 0.1611], ["Si", 0.8333, 0.5, 0.1611], ["Si", 0.0, 0.8333, 0.1611], ["Si", 0.0, 0.3333, 0.1611], ["C", 1.0, 0.5, 0.1744], ["C", 0.1667, 0.8333, 0.1744], ["C", 0.0, 0.0, 0.1744], ["C", 0.1667, 0.3333, 0.1744], ["C", 0.3333, 0.6667, 0.1744], ["C", 0.3333, 0.1667, 0.1744], ["C", 0.5, 0.5, 0.1744], ["C", 0.6667, 0.8333, 0.1744], ["C", 0.5, 1.0, 0.1744], ["C", 0.6667, 0.3333, 0.1744], ["C", 0.8333, 0.6667, 0.1744], ["C", 0.8333, 0.1667, 0.1744], ["Si", 1.0, 0.5, 0.2148], ["Si", 0.1667, 0.8333, 0.2148], ["Si", 0.0, 0.0, 0.2148], ["Si", 0.1667, 0.3333, 0.2148], ["Si", 0.3333, 0.6667, 0.2148], ["Si", 0.3333, 0.1667, 0.2148], ["Si", 0.5, 0.5, 0.2148], ["Si", 0.6667, 0.8333, 0.2148], ["Si", 0.5, 1.0, 0.2148], ["Si", 0.6667, 0.3333, 0.2148], ["Si", 0.8333, 0.6667, 0.2148], ["Si", 0.8333, 0.1667, 0.2148], ["C", 0.1667, 0.6667, 0.2282], ["C", 0.3333, 0.0, 0.2282], ["C", 0.1667, 0.1667, 0.2282], ["C", 0.3333, 0.5, 0.2282], ["C", 0.5, 0.8333, 0.2282], ["C", 0.5, 0.3333, 0.2282], ["C", 0.6667, 0.6667, 0.2282], ["C", 0.8333, 0.0, 0.2282], ["C", 0.6667, 0.1667, 0.2282], ["C", 0.8333, 0.5, 0.2282], ["C", 0.0, 0.8333, 0.2282], ["C", 0.0, 0.3333, 0.2282], ["H", 0.1667, 0.6667, 0.2511], ["H", 0.3333, 0.0, 0.2511], ["H", 0.1667, 0.1667, 0.2511], ["H", 0.3333, 0.5, 0.2511], ["H", 0.5, 0.8333, 0.2511], ["H", 0.5, 0.3333, 0.2511], ["H", 0.6667, 0.6667, 0.2511], ["H", 0.8333, 0.0, 0.2511], ["H", 0.6667, 0.1667, 0.2511], ["H", 0.8333, 0.5, 0.2511], ["H", 0.0, 0.8333, 0.2511], ["H", 0.0, 0.3333, 0.2511], ["Si", 0.208, 0.0336, 0.8013], ["Si", 0.6405, 0.4731, 0.8636], ["O", 0.8449, 0.7045, 0.7073], ["O", 0.6493, 0.1828, 0.917], ["O", 0.6699, 0.8481, 0.9626], ["O", 0.757, 0.4772, 0.7414], ["O", 0.7739, 0.1586, 0.8168], ["O", 0.338, 0.6436, 0.6186], ["O", 0.0171, 0.0401, 0.9662], ["O", 0.2897, 0.9457, 0.7905], ["O", 0.7858, 0.7721, 0.7901], ["Si", 0.6345, 0.1868, 0.8814], ["O", 0.7798, 0.2046, 0.8686], ["Si", 0.8913, 0.9513, 0.7935], ["O", 0.1929, 0.5209, 0.9189], ["O", 0.9818, 0.0058, 0.7042], ["Si", 0.8012, 0.6537, 0.8107], ["O", 0.6101, 0.3224, 0.7858], ["O", 0.985, 0.1717, 0.8636], ["O", 0.0139, 0.8465, 0.6653], ["O", 0.4953, 0.4927, 0.965], ["O", 0.1755, 0.7459, 0.8297], ["Si", 0.4529, 0.2798, 0.7729], ["O", 0.1812, 0.9951, 0.8351], ["O", 0.6116, 0.0637, 0.7662], ["O", 0.4259, 0.7501, 0.8782], ["O", 0.7726, 0.2592, 0.6647], ["Ba", 0.5631, 0.6488, 0.9242], ["O", 0.8501, 0.0549, 0.7715], ["O", 0.3096, 0.7195, 0.7829], ["Ba", 0.5253, 0.8028, 0.6635], ["O", 0.515, 0.0299, 0.9639], ["O", 0.8417, 0.3126, 0.7691], ["O", 0.1594, 0.1923, 0.9194], ["O", 0.1055, 0.9334, 0.9308], ["O", 0.199, 0.3539, 0.6182], ["O", 0.5679, 0.5475, 0.7153], ["O", 0.4194, 0.6408, 0.7412], ["O", 0.8359, 0.7902, 0.9036], ["Si", 0.3432, 0.5013, 0.6311], ["Ba", 0.231, 0.376, 0.8786], ["O", 0.86, 0.6918, 0.6194], ["O", 0.8824, 0.0033, 0.824], ["Si", 0.7691, 0.1444, 0.7833], ["O", 0.1465, 0.833, 0.6189], ["Ba", 0.2976, 0.8144, 0.9165], ["O", 0.6905, 0.4209, 0.6902], ["O", 0.6634, 0.8347, 0.6203], ["O", 0.3593, 0.5085, 0.6643], ["O", 0.6671, 0.5374, 0.8298], ["Si", 0.7716, 0.4207, 0.7726], ["Si", 0.2387, 0.8117, 0.7092], ["O", 0.8475, 0.1711, 0.6197], ["Si", 0.0043, 0.8346, 0.6316], ["Si", 0.9123, 0.7025, 0.8942], ["O", 0.3243, 0.2025, 0.7958], ["Si", 0.4168, 0.4865, 0.7332], ["O", 0.1444, 0.799, 0.9679], ["O", 0.1668, 0.3576, 0.9664], ["O", 0.9723, 0.4499, 0.6228], ["O", 0.0577, 0.9906, 0.7847], ["Si", 0.5175, 0.0761, 0.7408], ["O", 0.3955, 0.8973, 0.7348], ["O", 0.4599, 0.882, 0.8261], ["Ba", 0.9911, 0.2421, 0.7212], ["O", 0.9807, 0.6618, 0.9221], ["Si", 0.6474, 0.2566, 0.6837], ["O", 0.6891, 0.9458, 0.8588], ["Si", 0.3134, 0.8268, 0.8085], ["O", 0.595, 0.3016, 0.8675], ["O", 0.2683, 0.3665, 0.7198], ["O", 0.3031, 0.1491, 0.9646], ["O", 0.072, 0.795, 0.8771], ["O", 0.8018, 0.1732, 0.9635], ["Si", 0.16, 0.0961, 0.9447], ["O", 0.3504, 0.1636, 0.6192], ["O", 0.4816, 0.4953, 0.6172], ["O", 0.4328, 0.1638, 0.747], ["O", 0.637, 0.3072, 0.6183], ["O", 0.0263, 0.499, 0.9656], ["Si", 0.1698, 0.4992, 0.9521], ["O", 0.6625, 0.3196, 0.9652], ["Si", 0.8325, 0.1028, 0.8466], ["Si", 0.0914, 0.8238, 0.8438], ["O", 0.518, 0.4931, 0.8778], ["O", 0.1286, 0.8698, 0.7151], ["O", 0.4966, 0.0198, 0.6197], ["O", 0.3128, 0.8313, 0.6801], ["O", 0.6162, 0.1501, 0.712], ["Si", 0.4958, 0.1647, 0.631], ["O", 0.312, 0.6491, 0.9657], ["O", 0.8617, 0.711, 0.9654], ["O", 0.4976, 0.0224, 0.8747], ["O", 0.1894, 0.6647, 0.729], ["O", 0.023, 0.2962, 0.6661], ["Si", 0.3309, 0.7197, 0.7495], ["O", 0.8595, 0.5621, 0.7919], ["O", 0.4511, 0.4217, 0.7621], ["O", 0.4951, 0.1776, 0.6655], ["Ba", 0.8724, 0.0476, 0.9139], ["Si", 0.7168, 0.5425, 0.714], ["Si", 0.5177, 0.891, 0.8596], ["O", 0.0112, 0.983, 0.6191], ["Si", 0.9859, 0.8611, 0.6991], ["O", 0.9335, 0.7579, 0.8308], ["Si", 0.0108, 0.777, 0.9474], ["Si", 0.915, 0.3018, 0.6435], ["O", 0.8051, 0.5563, 0.8771], ["Si", 0.6577, 0.1784, 0.9514], ["Ba", 0.2138, 0.2145, 0.6685]]}, "definitions": "The barrier for holes is the channel's valence edge less the insulator's, and that for electrons is the insulator's conduction edge less the channel's. By our own rule, the glass's valence edge passes over one filled level for every 20 anions, which in oxides usually puts it 0.2 to 0.7 eV under the highest, and with nitrogen can put it further. Its conduction edge passes over up to as many empty levels that are spread over fewer than ten atoms.", "run_times": ["r²SCAN and HSE06 on the channel's crystal (8 atoms): 8 s on 16 vCPUs (Intel Xeon).", "melt, quench and vibrations of the glass with PET-MAD, 6 runs (112 atoms): 2,638 to 3,218 s each on 4 vCPUs (AMD EPYC).", "r²SCAN relaxation of the glass in the DFT code, 6 runs (112 atoms): 131 to 828 s each on 16 vCPUs (AMD EPYC, Intel Xeon).", "levels of the glass in the DFT code, once with HSE06 and twice with dielectric-dependent PBE0, 6 runs (112 atoms): 359 to 433 s each on 16 vCPUs (AMD EPYC).", "melt and quench of the insulator on the channel with PET-MAD, 10 runs (278 atoms): 1,139 to 3,439 s each on 16 vCPUs (AMD EPYC, Intel Xeon).", "r²SCAN relaxation of the stack in the DFT code, 10 runs (374 atoms): 170 to 473 s each on 16 vCPUs (Intel Xeon)."]}